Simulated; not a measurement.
{"formula": "Ca3Ir2Zn", "space_group": "R-3c", "property": "relaxed structure and formation energy", "method": {"name": "r²SCAN", "program": "our DFT code", "known_error": "On alloys and other crystals with few anions or none in our tests, it missed measured formation enthalpies by 0.05 eV per atom and volumes by 1.5% on average. Its competing phases and elements may have used any of our builds. Put on one zero, their energies agreed within 0.13 meV per atom in nine of ten, but about one magnetic run in fifty ended in another state."}, "notes": ["A learned potential took the relaxation's first steps, and DFT finished it. No distortion of lower symmetry was looked for, except any that an order of spins or orbitals brings, so the crystal may be unstable against one.", "The values with spin–orbit coupling rest on a further run, with no atom moved. All the others leave it out. In our tests on six compounds, our DFT code and VASP differed by 0.01 eV per atom on average in the coupling's effect on the formation energy.", "The hull is built from a list of measured and predicted phases of these elements, in the same method. Most of those were relaxed by a learned potential and then loosely by DFT, which in a few left the potential's cell as it was.", "In our tests the cohesive energies of 22 transition metals missed by 0.4 eV per atom on average, and a compound carries its elements' errors in proportion.", "The states at the Fermi level are averaged over about 0.1 eV.", "The formation energy is relative to fcc Ca, fcc Ir and hcp Zn.", "Our list of phases has no other structure of this formula, so none was compared."], "structure": {"cell": {"a": 8.249, "c": 14.753}, "sites": [["Ca", "18e", 0.3223, 0, 0.25], ["Ir", "12c", 0, 0, 0.1644], ["Zn", "6b", 0, 0, 0]], "relaxed_in": "r²SCAN", "before_relaxation": {"source": "a calculated one from the Alexandria database", "space_group": "R-3c", "cell": {"a": 8.29, "c": 14.952}, "sites": [["Ca", "18e", 0.3219, 0, 0.25], ["Ir", "12c", 0, 0, 0.1645], ["Zn", "6b", 0, 0, 0]]}}, "values": {"formation_energy_eV_per_atom": -0.367, "energy_above_hull_meV_per_atom": 91, "cohesive_energy_eV_per_atom": 4.03, "band_gap_eV": 0.0, "states_at_fermi_level_per_eV_per_atom": 0.36, "unenhanced_sommerfeld_coefficient_mJ_per_K2_per_mol_of_atoms": 0.86, "density_g_per_cm3": 6.53, "volume_Å3_per_atom": 24.15, "magnetic_order": "none", "formation_energy_with_spin_orbit_eV_per_atom": -0.342, "band_gap_with_spin_orbit_eV": 0.0, "states_at_fermi_level_with_spin_orbit_per_eV_per_atom": 0.4, "dimensions_of_bonding": 3, "is_polar": false, "nearest_neighbours_Å": {"Ir–Zn": 2.43, "Ca–Ir": 2.94}, "neighbours": {"Ca": "4 Ir (2 at 2.94 and 2 at 3.04 Å), 2 Zn at 3.05 Å and 6 Ca (2 at 3.62 and 4 at 3.72 Å)", "Ir": "1 Zn at 2.43 Å, 1 Ir at 2.53 Å (Zn–Ir–Ir 180°) and 6 Ca (3 at 2.94 and 3 at 3.04 Å)", "Zn": "2 Ir at 2.43 Å (180° apart) and 6 Ca at 3.05 Å"}, "lowest_mixture_of_other_formulas": [{"formula": "Ca4Ir3Zn3", "space_group": "Cm", "share_of_atoms": 0.417, "formation_energy_eV_per_atom": -0.494, "structure_is_from": "our own calculations"}, {"formula": "Ca3Ir", "space_group": "Pnma", "share_of_atoms": 0.333, "formation_energy_eV_per_atom": -0.327, "structure_is_from": "Alexandria"}, {"formula": "Ca2Ir3Zn", "space_group": "Pmna", "share_of_atoms": 0.25, "formation_energy_eV_per_atom": -0.571, "structure_is_from": "our own calculations"}], "energy_above_that_mixture_meV_per_atom": 91}, "notes_on_the_results": {"notes": ["No lower state came from starting with parallel or opposed spins."]}, "run_times": {"relaxation_and_ground_state": ["The learned potential PET-MAD, first guess at the structure, which DFT may not use (12 atoms): 12 s on 4 vCPUs (AMD EPYC).", "Our DFT code, r²SCAN single point, 10 runs (12 atoms): from 13 s (5×5×5 k-mesh, light settings) to 50 s (5×5×5 k-mesh, spin-polarised, light settings) on 4 vCPUs (Intel Xeon), summing to 4.5 min.", "Our DFT code, r²SCAN single point, 3 runs (spin-polarised, light settings): from 9 s (12 atoms, 5×5×5 k-mesh) to 49 s (24 atoms, 108 k-points) on 16 vCPUs, summing to 72 s.", "Our DFT code, r²SCAN relaxation (12 atoms, 175 k-points, 5 steps): 17 s on 16 vCPUs (Intel Xeon).", "Our DFT code, r²SCAN single point with band energies (12 atoms, 175 k-points, bands at 95 k-points): 20 s on 16 vCPUs (Intel Xeon).", "Our DFT code, r²SCAN single point with density of states (12 atoms, 72 k-points, 576-point k-mesh for the density of states): 20 s on 16 vCPUs (Intel Xeon).", "Our DFT code, r²SCAN+SOC single point with density of states (12 atoms, 72 k-points, 576-point k-mesh for the density of states): 29 s on 16 vCPUs (Intel Xeon).", "Together these used 61 vCPU-minutes."]}}